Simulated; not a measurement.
{"formula": "Sr3Ag2O5", "space_group": "Immm", "property": "plasma frequency and Fermi velocity", "method": {"name": "r²SCAN", "program": "The DFT code and BoltzTraP2 26.3.1", "known_error": "In our tests on 28 metals, its plasma frequencies missed the measured ones by 13% in the median and were mostly too high, most of all in the magnets Fe and FeSn, at 1.7 and 2.6 times the measured."}, "notes": ["BoltzTraP2 interpolated the bands from 684 irreducible k-points. The sums over the Fermi surface are at 300 K, without spin–orbit coupling. The plasma frequency is Drude's, unscreened. All electrons are taken to have one mean free path λ, which isn't calculated. Correlations that make electrons heavier are left out."], "caution": "Some of these results are doubtful; see the notes after them.", "values": {"plasma_frequency_eV": 2.93, "rms_fermi_velocity_1e5_m_per_s": 5.09, "resistivity_times_mean_free_path_1e-16_ohm_m2": 34.6, "lowest_plasma_frequency_eV": 0.43, "highest_plasma_frequency_eV": 5.01, "resistivity_times_mean_free_path_along_best_axis_1e-16_ohm_m2": 12.1, "resistivity_times_mean_free_path_along_worst_axis_1e-16_ohm_m2": 855}, "structure": {"cell": {"a": 3.426, "b": 4.174, "c": 21.426}, "sites": [["Ag", "4i", 0, 0, 0.4015], ["Sr", "2a", 0, 0, 0], ["Sr", "4i", 0, 0, 0.188], ["O", "2c", 0.5, 0.5, 0], ["O", "4i", 0, 0, 0.3023], ["O", "4j", 0.5, 0, 0.0968]], "relaxed_in": "r²SCAN", "starting_structure": "a calculated one, made by putting other elements into a structure from the Materials Project or the Crystallography Open Database and relaxing it with the learned potential PET-OMat"}, "ground_state": {"method": "r²SCAN", "program": "dft", "energy_above_hull_meV_per_atom": 5, "magnetic_order": "none"}, "notes_on_the_results": {"notes": ["The plasma frequency is 5.01 eV along b, 0.61 along c and 0.43 along a, with a root mean square of 2.93. On their own k-mesh, these sums have 0.19 states per eV and atom at the Fermi level.", "The resistivity times λ is 12.1 × 10⁻¹⁶ Ω m² along b, 326 along c and 855 along a, with a harmonic mean of 34.6.", "Its free electrons move almost only along one direction. Such a metal often opens a gap by a Peierls distortion, which needs a larger cell or less symmetry than the relaxation allows.", "The remaining notes are on the crystal's structure and ground state.", "By the formula's charges, there are holes on its Ag or its anions, which r²SCAN may spread too far. So the real crystal may have moments or a gap, as most other salts with such holes do in our calculations."]}, "run_times": {"this_property": ["r²SCAN single point with band energies, 5 runs (10 atoms, 288 k-points): from 7 s (bands at 320 k-points) to 20 s (bands at 684 k-points) on 16 vCPUs (AMD EPYC), summing to 61 s.", "BoltzTraP2, band interpolation and Boltzmann transport, 3 runs (10 atoms, 2 bands): from 3 s (103 irreducible k-points) to 4 s (684 irreducible k-points) on 4 vCPUs (AMD EPYC), summing to 10 s.", "Together these used 17 vCPU-minutes."]}}